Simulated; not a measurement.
{"series": "Responses to fields and strains: AlN with 8 X on cation sites and 8 Si on cation sites, in a cell of 48 formula units, as a film at -2% strain", "what_changes": "the element X", "about": "These values are gathered from the members' own records, and the series may have further members that aren't given here. A pair of members is compared in the methods that have both. The methods disagree on it if two put it in opposite orders, each by more than any stated margin, and it's otherwise too close to tell if one is within that margin. Signs are counted likewise. A percentage is null where the mean size is within the margin. Agreement between methods doesn't show that they're right.", "quantities": [{"quantity": "the wurtzite phase's static permittivity along c", "methods_and_checks": ["DFT, for one domain at 0 K, from structures that the learned potential PET-MAD proposed. Each functional has its own relaxations. Against measurements, the static permittivity of stress-free cells in r²SCAN+rVV10 had errors of −35 to +15% (9 values) in AlN and its alloys."], "members": [{"member": "Mg", "r²SCAN+rVV10": 9.07, "r²SCAN": 9.11, "PBEsol": 9.71, "LDA": 9.44}, {"member": "Ca", "r²SCAN+rVV10": 10.95, "r²SCAN": 11.78, "PBEsol": 11.43, "LDA": 10.95}, {"member": "Zn", "r²SCAN+rVV10": 9.39, "r²SCAN": 9.44, "PBEsol": 10.02, "LDA": 9.73}], "agreement": {"margin": 0.05, "all methods": {"on_each_member's_sign": {"agree": 3, "disagree": 0}, "on_each_pair's_order": {"agree": 3, "disagree": 0}}, "r²SCAN against r²SCAN+rVV10": {"on_each_member's_sign": {"agree": 3, "disagree": 0}, "on_each_pair's_order": {"agree": 3, "disagree": 0}, "mean_difference": 0.307, "mean_absolute_difference_as_percent_of_the_mean_size": 3.1, "mean_absolute_difference_in_changes_between_members_as_percent_of_their_mean_size": 42.0}, "PBEsol against r²SCAN+rVV10": {"on_each_member's_sign": {"agree": 3, "disagree": 0}, "on_each_pair's_order": {"agree": 3, "disagree": 0}, "mean_difference": 0.583, "mean_absolute_difference_as_percent_of_the_mean_size": 6.0, "mean_absolute_difference_in_changes_between_members_as_percent_of_their_mean_size": 8.5}, "LDA against r²SCAN+rVV10": {"on_each_member's_sign": {"agree": 3, "disagree": 0}, "on_each_pair's_order": {"agree": 3, "disagree": 0}, "mean_difference": 0.237, "mean_absolute_difference_as_percent_of_the_mean_size": 2.4, "mean_absolute_difference_in_changes_between_members_as_percent_of_their_mean_size": 19.7}}}, {"quantity": "the wurtzite phase's e33, in C/m²", "methods_and_checks": ["DFT, for one domain at 0 K, from structures that the learned potential PET-MAD proposed. Each functional has its own relaxations. Against measurements, the constants e of stress-free cells in r²SCAN+rVV10 had errors of −13 to +24% (14 values) in AlN and its alloys."], "members": [{"member": "Mg", "r²SCAN+rVV10": 1.09, "r²SCAN": 1.04, "PBEsol": 1.15, "LDA": 1.22}, {"member": "Ca", "r²SCAN+rVV10": 0.64, "r²SCAN": 0.29, "PBEsol": 0.81, "LDA": 0.96}, {"member": "Zn", "r²SCAN+rVV10": 0.89, "r²SCAN": 0.83, "PBEsol": 0.94, "LDA": 1.01}], "agreement": {"margin": 0.015, "all methods": {"on_each_member's_sign": {"agree": 3, "disagree": 0}, "on_each_pair's_order": {"agree": 3, "disagree": 0}}, "r²SCAN against r²SCAN+rVV10": {"on_each_member's_sign": {"agree": 3, "disagree": 0}, "on_each_pair's_order": {"agree": 3, "disagree": 0}, "mean_difference": -0.153, "mean_absolute_difference_as_percent_of_the_mean_size": 17.6, "mean_absolute_difference_in_changes_between_members_as_percent_of_their_mean_size": 66.7}, "PBEsol against r²SCAN+rVV10": {"on_each_member's_sign": {"agree": 3, "disagree": 0}, "on_each_pair's_order": {"agree": 3, "disagree": 0}, "mean_difference": 0.0933, "mean_absolute_difference_as_percent_of_the_mean_size": 10.7, "mean_absolute_difference_in_changes_between_members_as_percent_of_their_mean_size": 26.7}, "LDA against r²SCAN+rVV10": {"on_each_member's_sign": {"agree": 3, "disagree": 0}, "on_each_pair's_order": {"agree": 3, "disagree": 0}, "mean_difference": 0.19, "mean_absolute_difference_as_percent_of_the_mean_size": 21.8, "mean_absolute_difference_in_changes_between_members_as_percent_of_their_mean_size": 44.4}}}, {"quantity": "the wurtzite phase's d33 with its plane clamped, in pm/V", "methods_and_checks": ["DFT, for one domain at 0 K, from structures that the learned potential PET-MAD proposed. Each functional has its own relaxations. Against measurements, the constants d of stress-free cells in r²SCAN+rVV10 had errors of −22 to +28% (9 values) in AlN and its alloys."], "members": [{"member": "Mg", "r²SCAN+rVV10": 2.71, "r²SCAN": 2.61, "PBEsol": 3.07, "LDA": 3.1}, {"member": "Ca", "r²SCAN+rVV10": 1.96, "r²SCAN": 0.93, "PBEsol": 2.6, "LDA": 2.92}, {"member": "Zn", "r²SCAN+rVV10": 2.01, "r²SCAN": 1.91, "PBEsol": 2.28, "LDA": 2.3}], "agreement": {"margin": 0.05, "all methods": {"on_each_member's_sign": {"agree": 3, "disagree": 0}, "on_each_pair's_order": {"agree": 2, "disagree": 1}}, "r²SCAN against r²SCAN+rVV10": {"on_each_member's_sign": {"agree": 3, "disagree": 0}, "on_each_pair's_order": {"agree": 2, "disagree": 0, "too_close_to_tell": 1}, "mean_difference": -0.41, "mean_absolute_difference_as_percent_of_the_mean_size": 18.4, "mean_absolute_difference_in_changes_between_members_as_percent_of_their_mean_size": 124.0}, "PBEsol against r²SCAN+rVV10": {"on_each_member's_sign": {"agree": 3, "disagree": 0}, "on_each_pair's_order": {"agree": 2, "disagree": 0, "too_close_to_tell": 1}, "mean_difference": 0.423, "mean_absolute_difference_as_percent_of_the_mean_size": 19.0, "mean_absolute_difference_in_changes_between_members_as_percent_of_their_mean_size": 49.3}, "LDA against r²SCAN+rVV10": {"on_each_member's_sign": {"agree": 3, "disagree": 0}, "on_each_pair's_order": {"agree": 2, "disagree": 0, "too_close_to_tell": 1}, "mean_difference": 0.547, "mean_absolute_difference_as_percent_of_the_mean_size": 24.6, "mean_absolute_difference_in_changes_between_members_as_percent_of_their_mean_size": 89.3}}}, {"quantity": "the wurtzite phase's thickness coupling kt², in %", "methods_and_checks": ["DFT, for one domain at 0 K, from structures that the learned potential PET-MAD proposed. Each functional has its own relaxations. Against measurements, the coupling of stress-free cells in r²SCAN+rVV10 had errors of −4 to +94% (7 values) in AlN and its alloys."], "members": [{"member": "Mg", "r²SCAN+rVV10": 3.6, "r²SCAN": 3.3, "PBEsol": 3.9, "LDA": 4.3}, {"member": "Ca", "r²SCAN+rVV10": 1.3, "r²SCAN": 0.3, "PBEsol": 2.0, "LDA": 2.8}, {"member": "Zn", "r²SCAN+rVV10": 2.1, "r²SCAN": 1.9, "PBEsol": 2.4, "LDA": 2.6}], "agreement": {"margin": 0.15, "all methods": {"on_each_member's_sign": {"agree": 3, "disagree": 0}, "on_each_pair's_order": {"agree": 2, "disagree": 1}}, "r²SCAN against r²SCAN+rVV10": {"on_each_member's_sign": {"agree": 3, "disagree": 0}, "on_each_pair's_order": {"agree": 3, "disagree": 0}, "mean_difference": -0.5, "mean_absolute_difference_as_percent_of_the_mean_size": 21.4, "mean_absolute_difference_in_changes_between_members_as_percent_of_their_mean_size": 34.8}, "PBEsol against r²SCAN+rVV10": {"on_each_member's_sign": {"agree": 3, "disagree": 0}, "on_each_pair's_order": {"agree": 3, "disagree": 0}, "mean_difference": 0.433, "mean_absolute_difference_as_percent_of_the_mean_size": 18.6, "mean_absolute_difference_in_changes_between_members_as_percent_of_their_mean_size": 17.4}, "LDA against r²SCAN+rVV10": {"on_each_member's_sign": {"agree": 3, "disagree": 0}, "on_each_pair's_order": {"agree": 2, "disagree": 1}, "mean_difference": 0.9, "mean_absolute_difference_as_percent_of_the_mean_size": 38.6, "mean_absolute_difference_in_changes_between_members_as_percent_of_their_mean_size": 43.5}}}, {"quantity": "the wurtzite phase's C33, in GPa", "methods_and_checks": ["DFT, for one domain at 0 K, from structures that the learned potential PET-MAD proposed. Each functional has its own relaxations. Against measurements, the stiffness of stress-free cells in r²SCAN+rVV10 had errors of −16 to +14% (19 values) in AlN and its alloys."], "members": [{"member": "Mg", "r²SCAN+rVV10": 402.0, "r²SCAN": 400.0, "PBEsol": 373.0, "LDA": 392.0}, {"member": "Ca", "r²SCAN+rVV10": 329.0, "r²SCAN": 314.0, "PBEsol": 311.0, "LDA": 329.0}, {"member": "Zn", "r²SCAN+rVV10": 441.0, "r²SCAN": 438.0, "PBEsol": 414.0, "LDA": 437.0}], "agreement": {"margin": 1.5, "all methods": {"on_each_member's_sign": {"agree": 3, "disagree": 0}, "on_each_pair's_order": {"agree": 3, "disagree": 0}}, "r²SCAN against r²SCAN+rVV10": {"on_each_member's_sign": {"agree": 3, "disagree": 0}, "on_each_pair's_order": {"agree": 3, "disagree": 0}, "mean_difference": -6.67, "mean_absolute_difference_as_percent_of_the_mean_size": 1.7, "mean_absolute_difference_in_changes_between_members_as_percent_of_their_mean_size": 11.6}, "PBEsol against r²SCAN+rVV10": {"on_each_member's_sign": {"agree": 3, "disagree": 0}, "on_each_pair's_order": {"agree": 3, "disagree": 0}, "mean_difference": -24.7, "mean_absolute_difference_as_percent_of_the_mean_size": 6.3, "mean_absolute_difference_in_changes_between_members_as_percent_of_their_mean_size": 9.8}, "LDA against r²SCAN+rVV10": {"on_each_member's_sign": {"agree": 3, "disagree": 0}, "on_each_pair's_order": {"agree": 3, "disagree": 0}, "mean_difference": -4.67, "mean_absolute_difference_as_percent_of_the_mean_size": 1.2, "mean_absolute_difference_in_changes_between_members_as_percent_of_their_mean_size": 8.9}}}]}